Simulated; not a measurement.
{"formula": "Au3ScO6", "space_group": "P-1", "property": "point defect", "of": {"defect": "Cl on O's site", "site": ["O", "2i", 0.2393, 0.6884, 0.154]}, "method": {"name": "r²SCAN supercell at one k-point, searched from several starting structures in PBEsol, relaxed in VASP, given its energies by single points in our DFT code, corrected for its size, and set against HSE06's band edges", "program": "VASP 6.6.1 for the supercells' structures, with our DFT code for their energies, our DFT code for the band edges and the permittivity, our DFT code for the search for higher spins, and pydefect 0.10.1 for the correction", "known_error": "Twenty donors' levels were 0.15 eV from measured ones on average, but the seven deeper than 0.1 eV were 0.4 off and the worst 1.4; formation energies were 0.5 eV off for Schottky and Frenkel pairs, nearly all in halides, and a like calculation of neutral oxygen vacancies was 0.8 eV off. All those tests but the oxygen vacancies' had VASP's energies for the supercells, and not our DFT code's. For those energies the cells weren't relaxed again in our DFT code, which would usually change the energies only slightly. A capture's relaxation and emission peak are more sensitive to that."}, "notes": ["The remaining notes are on the crystal's structure and ground state.", "In our tests on compounds of Rh, Ir, Pd, Pt or Au with oxygen or a halogen, the gap in r²SCAN was typically 30 to 50% narrower than HSE06's, which may itself be too wide."], "caution": "Some of these results are doubtful; see the notes after them.", "values": {"host_band_gap_eV": 2.54, "stable_charges": [1, 0, -1], "transition_levels": [{"charges": "+1/0", "above_valence_band_eV": 1.74, "below_conduction_band_eV": 0.8}, {"charges": "0/-1", "above_valence_band_eV": 2.27, "below_conduction_band_eV": 0.27}], "formation_energy_with_fermi_level_at_valence_band_top_eV": {"+1": 1.26, "0": 3.0, "-1": 5.27}, "formation_energy_with_fermi_level_in_mid_gap_eV": 2.53, "growth_for_these_energies": {"chemical_potentials_from_elements_at_0_K_eV": {"Cl": -1.2, "O": -0.28}, "in_equilibrium_with": ["elemental Au", "Cl₂ gas at 1000 K and 1 bar", "solid Sc₂O₃ from the Materials Project"]}, "unpaired_electrons": {"+1": 0, "0": 1, "-1": null}, "capture_of_a_carrier": {"charge_before": 0, "captures": "hole", "zero_phonon_line_eV": 1.74, "relaxation_energy_eV": null, "mean_phonon_energy_meV": null, "huang_rhys_factor": null, "classical_barrier_to_nonradiative_capture_eV": null, "emission_peak_if_radiative_eV": null, "emission_width_at_300_K_eV": null}}, "structure": {"cell": {"a": 4.367, "b": 5.727, "c": 5.832, "alpha": 67.9, "beta": 87.1, "gamma": 90.82}, "sites": [["Au", "1a", 0, 0, 0], ["Au", "1e", 0.5, 0.5, 0], ["Au", "1f", 0.5, 0, 0.5], ["Sc", "1g", 0, 0.5, 0.5], ["O", "2i", 0.1793, 0.1435, 0.6517], ["O", "2i", 0.2393, 0.6884, 0.154], ["O", "2i", 0.3172, 0.6549, 0.6745]], "relaxed_in": "r²SCAN", "starting_structure": "a guess, made by putting other elements into another crystal's structure, and relaxing or resizing it with learned potentials"}, "ground_state": {"method": "r²SCAN", "program": "our DFT code", "energy_above_hull_meV_per_atom": 0, "magnetic_order": "none"}, "notes_on_the_results": {"notes": ["Charges from +1 to −1 were calculated, in a supercell of 60 atoms whose images lie 9.6 Å apart. There, at one mean-value k-point, away from Γ, VASP relaxed 13 defect structures with PBEsol, and then, with r²SCAN, the best at each charge that the defect held. A relaxation stops, often at its first step in the second functional, once it is predicted to gain under 4 meV more in the first or 8 meV in the second, and that gain is counted. One that runs out of steps may have up to 50 meV left. The size correction (after Kumagai and Oba) uses a static permittivity of 9.4 to 12.9 by axis. Of three sites it is on the one that is lowest at a charge of +1, by 0.11 and 0.26 eV in PBEsol. Its other charges were started only there, and on another site its levels may differ.", "Aligned by the mean electrostatic potential, HSE06's valence-band top lies 0.84 eV below r²SCAN's, and its conduction-band bottom 0.47 eV above r²SCAN's, whose gap is 1.23 eV with the supercell's settings. These values leave out spin–orbit coupling, which narrows the ground state's gap by 0.02 eV. Unless it is said below, a deep level stays put while those edges move, so its depth changes by that edge's shift.", "The formation energies and levels are from single points in our DFT code with r²SCAN, at the same k-point, on the structures that VASP relaxed: the perfect cell's and the defect's at charges of +1, 0 and −1. The elements' energies are our DFT code's too, as the chemical potentials are. The structures, the spins, the orbitals that decide which states count and the relaxation that follows a capture are VASP's. So are r²SCAN's own gap and band edges above, and the energy by which the perfect crystal traps a carrier, which therefore compares only roughly with the energies here.", "At a charge of +1, it has 2 Au at 2.25 Å, 1 Sc at 2.66 Å and 1 O at 2.68 Å, where O had 2 Au at 1.99 Å, 1 Sc at 2.11 Å and 1 O at 2.49 Å, and lies 0.5 Å off the site. At a charge of 0, with one unpaired electron and 36% of the atoms' spin on one Au, it has 2 Au at 2.23 to 2.30 Å and 1 Sc at 2.61 Å, where O had 2 Au at 1.99 Å and 1 Sc at 2.11 Å, and lies 0.4 Å off the site. At a charge of −1, it has 2 Au at 2.24 to 2.29 Å and 1 Sc at 2.59 Å, where O had 2 Au at 1.99 Å and 1 Sc at 2.11 Å, and lies 0.3 Å off the site.", "By these energies the crystal can't form from O₂ at 1000 K and 1 bar (−1.10 eV for O), so the growth that needs the least of that gas is taken, whether or not it is the best.", "Where a closed shell's last filled and first empty orbitals lay close in energy and were at least partly localised, our DFT code relaxed it in r²SCAN both without spin and as a triplet. For the charge of −1, where they lay 0.09 eV apart, the triplet puts an electron into the conduction band, and so isn't counted as a state of the defect; its total energy is 0.05 eV lower than the closed shell's. With the true, wider gap the defect might hold such a triplet, so the spin at −1 is unsure in r²SCAN. No state with opposed spins and no net moment was sought.", "At a charge of 0 the defect can capture a hole from the valence-band top, which frees 1.74 eV. The energy that the atoms then give to phonons is too sensitive to the small forces that were left on the initial structure, so it isn't given, and nor is what follows from it. Any error in HSE06's gap passes into these energies.", "The supercell's shape and volume were held, and the strain around this Cl reaches its images, so the formation energies may be too high or too low.", "The level (0/−1) lies inside r²SCAN's own conduction band, and would leave the gap if it moved with that edge to HSE06's. By this method, the last electron at a charge of −1 is bound hardly more deeply, if at all, than one that traps itself in the perfect crystal, which gains perhaps 0.19 eV with its self-interaction avoided. So it may belong or pass to the host, and that charge may not be stable. Only the nearest neighbours are listed, so longer bonds may be left out. HSE06 often makes so wide a gap too narrow, by a few tenths of an eV or, in the widest, by over 2 eV, so levels may lie further from one edge or both than is given, and one just inside the true gap may be missed. The edges' error also passes into the formation energies of charged states, and of those with a shallow or localised carrier."]}, "run_times": {"this_property": ["Our DFT code, r²SCAN single point (10 atoms, 72 k-points): 9 s on 4 vCPUs (AMD EPYC).", "Our DFT code, HSE06 single point with band energies (10 atoms, 120 k-points, bands at 4 k-points): 76 s on 16 vCPUs (AMD EPYC).", "Our DFT code, r²SCAN single point with band energies (10 atoms, 140 k-points, bands at 4 k-points): 14 s on 4 vCPUs (AMD EPYC).", "Our DFT code, r²SCAN DFPT Γ-point phonons, permittivity and Born charges with their ground state (10 atoms, 180 k-points, further k-points of its own for the field's response): 63 s on 16 vCPUs (AMD EPYC).", "pydefect, finite-size charge corrections, 15 runs: 2 to 4 s each on 4 vCPUs, summing to 32 s.", "Our DFT code, r²SCAN relaxation of a supercell's atoms, to compare its spins, 2 runs (60 atoms, 1 k-point): 86 s (4 steps) and 4.4 min (spin-polarised, 5 steps) on 4 vCPUs (Intel Xeon).", "Our DFT code, r²SCAN single point, 4 runs (60 atoms, 1 k-point): from 15 s (charged cell) to 29 s on 4 vCPUs (Intel Xeon), summing to 86 s.", "Its runs, timed or not, include those on the perfect crystal, and any on an element, but not those behind its hull of competing phases."]}}